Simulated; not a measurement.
{"formula": "Cu2CdGeS4", "space_group": "Pmn2_1", "property": "the gap in a hybrid that is tuned to an exact condition in this crystal", "method": {"name": "an optimally tuned hybrid, starting from the crystal as relaxed in r²SCAN", "program": "Our DFT code; Quantum ESPRESSO 7.5 and the patched development version 8.0dev_s227 for the tuning; Wannier90 4.0.3", "run_in": "an optimally tuned hybrid with spin–orbit coupling", "in_general": "It is a PBE-based variant of Wing et al.'s hybrid (arXiv:2012.03278). Exact exchange has a share 1/ε∞ at long range. At short range it is tuned until removing an electron from a valence Wannier function costs its level's depth. Elements beyond Ni bring spin–orbit coupling. On 16 simple solids' measured cells, ours missed measured gaps by 0.13 eV on average, 0.4 at worst, allowing for omitted zero-point motion. Quantum ESPRESSO gives the energies, Wannier90 the function, pydefect the images' term and our DFT code the bands. Our own scripts find the share and the function's level and spread, and take spin–orbit coupling and off-mesh edges from a simpler hybrid.", "caveats": ["With r²SCAN's permittivity in place of a hybrid's, this version's gaps lay 0.1 eV under the published method's on average in 16 solids, and 0.3 eV under at most."]}, "notes": ["The crystal as relaxed in r²SCAN was calculated, with no atom moved, in a hybrid based on PBE whose share of exact exchange changes smoothly with the distance between electrons, from one value to another, and is half-way at 1.3 Å. That distance, set by a range parameter of 0.2 per bohr, is held fixed. Quantum ESPRESSO and Wannier90 tuned the share, and our DFT code gave the bands."], "caution": "Some of these results are doubtful; see the notes after them.", "values": {"band_gap_by_the_optimally_tuned_hybrid_in_eV": 1.87, "excess_of_the_least_direct_gap_over_the_band_gap_by_the_optimally_tuned_hybrid_in_eV": 0, "tuned_share_of_exact_exchange_at_short_range_in_%": 26, "spread_of_the_Wannier_function_that_it's_tuned_on_in_Å²": 0.63}, "structure": {"cell": {"a": 7.698, "b": 6.536, "c": 6.293}, "sites": [["Cu", "4b", 0.2494, 0.172, 0], ["Cd", "2a", 0, 0.3423, 0.498], ["Ge", "2a", 0, 0.6776, 0.9958], ["S", "2a", 0, 0.3451, 0.9027], ["S", "2a", 0, 0.7047, 0.3523], ["S", "4b", 0.2304, 0.8449, 0.863]], "relaxed_in": "r²SCAN", "starting_structure": "a measured one from the Crystallography Open Database"}, "notes_on_the_results": {"notes": ["At long range the share is 12.8%, the inverse of the electronic permittivity, which by perturbation theory in r²SCAN is 7.82, the mean of the principal values 7.40, 7.97 and 8.11.", "The share at short range was tuned on a Wannier function of the topmost isolated valence bands (21 per formula unit). Of the functions nearest to Cu, which make up 46% of the levels near the valence top, it had the highest mean level in a first trial. Its centre is at Cu, and its spread is 0.63 Å². The functions nearest to S make up 54%, and tuning on one of them could move the gap by a few tenths of an eV or more.", "In exact theory, taking an electron out of the highest filled level costs just that level's depth. A solid's bands are too spread out to show whether a hybrid obeys this, so it is asked of the function. In a cell of 64 atoms, with 0.25 eV added for the hole's periodic images, taking the electron out cost 0.06 eV more than the depth at a share of 25%, and 0.19 eV less than the depth at a share of 29%. A straight line through those gives the tuned share, 26.0%. An error of a tenth in the images' term would move that by 0.4 points.", "Band gap in the tuned hybrid, with spin–orbit coupling: 1.87 eV, direct, at Γ. Without the coupling the band gap is 1.88 eV. The change that the coupling makes was found on a coarser k-mesh."]}, "run_times": {"this_calculation": ["Our DFT code, r²SCAN DFPT permittivity and Born charges with their ground state (16 atoms, 72 k-points, 504-point k-mesh for the density and further k-points of its own for the field's response): 3.6 min on 16 vCPUs (AMD EPYC).", "pydefect, image-charge correction: 2 s on 4 vCPUs (AMD EPYC).", "Our DFT code, PBE-based global hybrid single point, 2 runs (16 atoms): 52 s (3×3×3 k-mesh) and 4.3 min (54 k-points) on 16 vCPUs (Intel Xeon).", "Our DFT code, PBE-based global hybrid single point with band energies, 2 runs (16 atoms, bands at 3 k-points): 98 s (3×3×3 k-mesh) and 2.3 min (54 k-points) on 16 vCPUs.", "Our DFT code, range-separated hybrid single point, 2 runs (16 atoms): 66 s (3×3×3 k-mesh) and 3.2 min (54 k-points) on 16 vCPUs (Intel Xeon).", "Our DFT code, r²SCAN+SOC single point with band energies (16 atoms, 36 k-points, with a search for the band edges over many further k-points): 45 s on 16 vCPUs (Intel Xeon).", "Our DFT code, PBE-based global hybrid+SOC single point (16 atoms, 3×3×3 k-mesh): 11 min on 16 vCPUs (Intel Xeon)."]}}